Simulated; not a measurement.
{"formula": "AgBO2", "space_group": "Cc", "property": "quasiparticle band gap", "method": {"name": "G₀W₀ from r²SCAN with the DFT code's correction for the incomplete basis, without phonons or spin–orbit coupling, but for the values that name the coupling", "program": "The DFT code, with the basis correction from", "known_error": "In our tests on 29 compounds of Ag, G₀W₀ from r²SCAN with the basis correction and the self-energy's diagonal alone missed 16 measured band gaps by 0.2 eV on average (by 7% in the median) and by 0.4 at worst, and was too wide in 4 and too narrow in 12. It lay from 0.27 eV below to 0.70 eV above the 13 measured optical gaps, which excitons can lower, and differed from them by 9% in the median. Spin–orbit coupling was included in those tests."}, "notes": ["For the gap with spin–orbit coupling, each band edge is moved as the coupling moves it in r²SCAN.", "Excitons absorb light below this gap: by some tens of meV in a covalent semiconductor, by up to several tenths of an eV in an oxide, and by 1 to 4 eV where molecular ions or separate groups, such as NO₂⁻ or VO₄³⁻, hold them.", "Coordinates of k are in the reciprocal axes of the conventional cell."], "caution": "Some of these results are doubtful; see the notes after them.", "values": {"band_gap_eV": 3.67, "gap_type": "indirect, but nearly direct", "valence_top_at": "zone-boundary point k = (0, 1, 0)", "conduction_bottom_at": "Γ", "least_direct_gap_eV": 3.71, "least_direct_gap_at": "Γ", "numerical_error_eV": 0.25, "quasiparticle_weight_at_valence_top": 0.78, "quasiparticle_weight_at_conduction_bottom": 0.81, "gap_between_the_same_states_in_r²SCAN_eV": 1.69, "gap_between_the_same_states_with_bare_exchange_eV": 10.0, "band_gap_with_spin_orbit_eV": 3.65, "least_direct_gap_with_spin_orbit_eV": 3.7}, "structure": {"cell": {"a": 4.263, "b": 12.31, "c": 4.413, "beta": 99.51}, "sites": [["Ag", "4a", 0, 0.2405, 0], ["B", "4a", 0.1445, 0.0493, 0.6115], ["O", "4a", 0.0832, 0.0366, 0.2938], ["O", "4a", 0.2612, 0.1445, 0.7315]], "relaxed_in": "r²SCAN", "starting_structure": "a calculated one from the Open Quantum Materials Database"}, "ground_state": {"method": "r²SCAN", "program": "dft", "energy_above_hull_meV_per_atom": 63, "band_gap_eV": 1.69, "magnetic_order": "none"}, "notes_on_the_results": {"notes": ["Other k-points, in another valley or along a flat band, lie so near an edge in energy that whether the gap is direct is too close to tell. Taken at face value, the valence band is 0.03 eV lower at a point near k = (0, 0.5, 0) than at the zone-boundary point k = (0, 1, 0).", "On 60 k-points, with the screening and the empty bands cut off at 100 eV, G₀W₀'s gap is an unconverged 3.16 eV between the final edge states. Extrapolating the mesh, from 36 and 60 points, changes that by −0.02 eV. The DFT code's own correction for the incomplete basis, taken from two further runs on that finer mesh, one without it and one with it and with the program's own choice of bands and screening cutoff, changes it by +0.52 eV. The numerical error is about ±0.25 eV, mostly from the basis. The basis's share of that error isn't measured for this crystal, but is taken as 40% of the correction, and at least 0.25 eV.", "G₀W₀ more than doubles r²SCAN's gap, so it depends more than usual on that start. In our tests on 14 such crystals (with an extrapolated basis), a start from HSE06 gave 0.1 to 1.3 eV more, with a median of 0.45.", "The compact d levels of Ag converge very slowly with the basis in GW, so where they form a band edge, the gap rests on the DFT code's correction for that basis, and may be off by a few tenths of an eV.", "Spin–orbit coupling changes r²SCAN's gap by under 0.02 eV.", "As is usual, this G₀W₀ takes only the self-energy's diagonal, and linearises the quasiparticle equation. The weights Z are from the runs without the basis correction.", "The DFT code gives the quasiparticle levels and their correction for the basis, and our own scripts extrapolate them in k-points and interpolate them onto a denser mesh of k-points.", "The remaining notes are on the crystal's structure and ground state.", "Another structure of this formula, one from the Materials Project in space group Pbcn, lies 63 meV per atom below the crystal."]}, "run_times": {"this_property": ["G₀W₀@r²SCAN quasiparticle energies with their ground state, 2 runs (8 atoms, 293 bands, 100 eV screening cutoff): 16 s (36 k-points) and 28 s (60 k-points) on 4 vCPUs (AMD EPYC).", "r²SCAN single point with band energies, 2 runs (8 atoms, 80 k-points): 6 s (bands at 1 k-point) and 9 s (bands at 32 k-points) on 4 vCPUs (Intel Xeon).", "G₀W₀@r²SCAN quasiparticle energies without the basis correction, with their ground state (8 atoms, 60 k-points, 293 bands, 100 eV screening cutoff): 2.0 min on 4 vCPUs (Intel Xeon).", "G₀W₀@r²SCAN quasiparticle energies with the basis correction, with their ground state (8 atoms, 60 k-points, 192 bands, 100 eV screening cutoff): 2.0 min on 4 vCPUs (Intel Xeon).", "r²SCAN+SOC single point with band energies (8 atoms, 80 k-points, with a search for the band edges over many further k-points): 38 s on 4 vCPUs (Intel Xeon Platinum 8259CL).", "Together these used 23 vCPU-minutes."]}}